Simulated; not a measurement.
{"formula": "FeSe", "space_group": "P4/nmm", "property": "sound speeds, the Debye temperature, and rough estimates of the thermal conductivity", "method": {"name": "Christoffel's equation for sound, starting from the crystal as relaxed in r²SCAN+D3", "program": "dft", "run_in": "r²SCAN+D3", "by_quantity": ["Debye temperature, longitudinal speed of sound, transverse speed of sound: r²SCAN+D3, from the elastic constants"], "in_general": "The elastic constants, from strained cells in the ground state's own method, give the speeds and the Debye temperature. Cahill's model gives the conductivity of a glass, and Slack's formula a rough one for the crystal, with no scattering calculated and the anharmonicity guessed from Poisson's ratio. In our test on 51 measured crystals, with r²SCAN's elastic constants, Slack's was typically off by a factor of 2.6, either way. The ground state's own program gives the stresses. Our own scripts fit the elastic constants to them, and apply the published formulas."}, "structure": {"origin_choice": 2, "cell": {"a": 3.912, "c": 5.51}, "sites": [["Fe", "2a", 0.75, 0.25, 0], ["Se", "2c", 0.25, 0.25, 0.2596]], "relaxed_in": "r²SCAN+D3", "starting_structure": "a measured one from the Crystallography Open Database"}, "values": {"longitudinal_sound_speed_of_a_polycrystal_in_km/s": 3.13, "shear_sound_speed_of_a_polycrystal_in_km/s": 1.88, "Debye_mean_of_the_sound_speeds_in_km/s": 1.97, "highest_sound_speed_in_any_direction_in_km/s": 4.17, "lowest_sound_speed_in_any_direction_in_km/s": 1.54, "acoustic_impedance_of_a_polycrystal_in_MRayl": 16.6, "Debye_temperature_from_the_elastic_constants_in_K": 212, "least_lattice_thermal_conductivity_at_300_K_by_Cahill's_model_in_W/(m_K)": 0.49, "lattice_thermal_conductivity_at_300_K_by_Slack's_formula_in_W/(m_K)": 4.1}, "notes_on_the_results": {"notes": ["Sound, from the elastic constants by the DFT code's r²SCAN+D3: in a polycrystal 3.13 km/s lengthwise and 1.88 in shear, from a bulk modulus of 27.2 GPa, a shear modulus of 18.7 GPa and a density of 5.31 g/cm³. Its acoustic impedance is 16.6 MRayl.", "The three waves' speeds in km/s are 3.68, 2.81 and 1.54 along a; 2.26, 1.54 and 1.54 along c. Over all directions they range from 1.54 to 4.17.", "Debye temperature: 212 K, from a mean speed of 1.97 km/s, which is over the single crystal's directions and weights the slowest waves most.", "Cahill's model gives 0.49 W/(m K) at 300 K for the conductivity that its lattice would have as a glass, which is roughly the least that it could have.", "Slack's formula gives 4.1 W/(m K) at 300 K, for 4 atoms in the primitive cell and a Grüneisen parameter of 1.37, which is only guessed from Poisson's ratio, 0.22. No scattering of phonons was calculated."]}, "run_times": {"this_calculation": ["r²SCAN+D3 relaxation in a fixed cell for the elastic constants, 7 runs (8 atoms, 320 k-points, spin-polarised): from 10 s (1 step) to 29 s (4 steps) on 16 vCPUs, summing to 1.8 min."]}}